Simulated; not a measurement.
{"formula": "Se2O5", "space_group": "P2_1/c", "property": "electric field gradients and quadrupole couplings", "method": {"name": "r²SCAN+rVV10", "program": "dft", "known_error": "In our tests on 74 crystals, 83 quadrupole couplings of various elements lay typically 10% from the measured ones, and within 25% four times in five, though small ones can be far off."}, "notes": ["The gradients are for atoms at rest. Vzz is the tensor's principal value of largest size. A coupling is the size of eQVzz/h, for the isotope's tabulated quadrupole moment Q (Stone, IAEA, INDC(NDS)-0833, 2021). A site's number counts its element's sites in the structure's order.", "The remaining notes are on the crystal's structure and ground state.", "The gap in r²SCAN+rVV10 is typically 20 to 30% too narrow, by our tests."], "caution": "The crystal's structure or ground state is in some doubt; see the notes after the results.", "structure": {"cell": {"a": 4.495, "b": 6.957, "c": 13.589, "beta": 92.35}, "sites": [["Se", "4e", 0.0015, 0.2033, 0.1291], ["Se", "4e", 0.1482, 0.2483, 0.8618], ["O", "4e", 0.2082, 0.6098, 0.8776], ["O", "4e", 0.2073, 0.1541, 0.0384], ["O", "4e", 0.2063, 0.7566, 0.6408], ["O", "4e", 0.2331, 0.5167, 0.3446], ["O", "4e", 0.2475, 0.2103, 0.2294]], "relaxed_in": "r²SCAN+rVV10", "starting_structure": "a measured one from the Crystallography Open Database"}, "values": {"sites": {"Se1": {"Vzz_1e21_V_per_m2": -11.5, "asymmetry": 0.7}, "Se2": {"Vzz_1e21_V_per_m2": -46.9, "asymmetry": 0.12}, "O1": {"Vzz_1e21_V_per_m2": 18.7, "asymmetry": 0.11, "Vzz_axis": "towards a neighbouring Se", "isotope": "17O", "quadrupole_coupling_size_MHz": 11.6, "highest_NQR_line_MHz": 3.46}, "O2": {"Vzz_1e21_V_per_m2": 18.6, "asymmetry": 0.09, "Vzz_axis": "towards a neighbouring Se", "isotope": "17O", "quadrupole_coupling_size_MHz": 11.5, "highest_NQR_line_MHz": 3.44}, "O3": {"Vzz_1e21_V_per_m2": 12.4, "asymmetry": 0.14, "Vzz_axis": "towards a neighbouring Se", "isotope": "17O", "quadrupole_coupling_size_MHz": 7.68, "highest_NQR_line_MHz": 2.3}, "O4": {"Vzz_1e21_V_per_m2": 17.5, "asymmetry": 0.61, "Vzz_axis": "at 17° to its shortest bond (to Se)", "isotope": "17O", "quadrupole_coupling_size_MHz": 10.8, "highest_NQR_line_MHz": 3.06}, "O5": {"Vzz_1e21_V_per_m2": 17.4, "asymmetry": 0.57, "Vzz_axis": "at 16° to its shortest bond (to Se)", "isotope": "17O", "quadrupole_coupling_size_MHz": 10.8, "highest_NQR_line_MHz": 3.07}}}, "ground_state": {"method": "r²SCAN+rVV10", "program": "dft", "energy_above_hull_meV_per_atom": 81, "magnetic_order": "none"}, "notes_on_the_results": {"notes": ["By Löwdin's projections, O1's p orbital along the axis of Vzz holds 1.33 electrons, and the two across it 1.78 each on average; O2's p orbital along the axis of Vzz holds 1.34 electrons, and the two across it 1.78 each on average; O4's p orbital along the axis of Vzz holds 1.33 electrons, and the two across it 1.77 each on average. These counts move charge from anions to cations, so they compare only between sites with like neighbours, and to about 0.03 electron. They can explain a change of tens of percent in a gradient, but no smaller one.", "The remaining notes are on the crystal's structure and ground state.", "Learned potentials relaxed some other structures of this formula and put them higher, and DFT didn't calculate them, so one may still be lower."]}, "run_times": {"this_property": ["r²SCAN+rVV10 single point with electric field gradients (28 atoms, 96 k-points): 10 s on 16 vCPUs (AMD EPYC).", "r²SCAN+rVV10 single point (28 atoms, 96 k-points): 14 s on 16 vCPUs (AMD EPYC).", "Together these used 6.4 vCPU-minutes."]}}